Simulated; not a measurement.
{"formula": "Na2PbHgF8", "space_group": "P2/m", "property": "spin–orbit splittings at the band edges", "method": {"name": "r²SCAN with spin–orbit coupling", "program": "dft", "known_error": "In our tests on 11 semiconductors with no atom heavier than tellurium, r²SCAN's split-off energies were typically 5% under the measured ones (in Carrier and Wei, arXiv:cond-mat/0403409), while its gaps are usually too narrow, and its spin splittings have had only one test against measurement (Sakano et al., arXiv:1205.3005)."}, "notes": ["The bands, and so the gap, were made self-consistent with spin–orbit coupling, with no atom moved.", "The crystal has an inversion, which with time reversal keeps every level twofold, so no band's spins are split.", "Coordinates of k are in the reciprocal axes of the conventional cell.", "The remaining notes are on the crystal's structure and ground state.", "The gap of a halide in r²SCAN is typically 25 to 35% too narrow, by our tests."], "structure": {"cell": {"a": 5.02, "b": 7.38, "c": 5.025, "beta": 93.12}, "sites": [["Na", "2i", 0, 0.2514, 0], ["Pb", "1g", 0.5, 0, 0.5], ["Hg", "1h", 0.5, 0.5, 0.5], ["F", "2m", 0.1899, 0, 0.2146], ["F", "2n", 0.1992, 0.5, 0.2114], ["F", "4o", 0.3181, 0.2091, 0.7028]], "relaxed_in": "r²SCAN", "starting_structure": "a calculated one from the Alexandria database"}, "values": {"r²SCAN_gap_without_the_coupling_eV": 2.84, "r²SCAN_gap_with_the_coupling_eV": 2.76, "valence_top_at": "near k = (0.06, 0.5, 0.44)", "conduction_bottom_at": "Γ", "valence_spin_splitting_meV": 0, "valence_spin_splitting_coefficient_α_eV_Å": 0, "conduction_spin_splitting_meV": 0, "conduction_spin_splitting_coefficient_α_eV_Å": 0}, "ground_state": {"method": "r²SCAN", "program": "dft", "energy_above_hull_meV_per_atom": 20, "magnetic_order": "none"}, "notes_on_the_results": {"notes": ["Without the coupling, neither edge is a threefold level that lies clear of the other bands, so no split-off energy is given."]}, "run_times": {"this_property": ["r²SCAN+SOC single point with band energies (12 atoms, 60 k-points, with a search for the band edges over many further k-points): 11 s on 16 vCPUs (Intel Xeon)."]}}